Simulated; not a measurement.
{"formula": "Ca7Pd3", "space_group": "P6_3mc", "property": "Bader charges", "method": {"name": "r²SCAN, with Bader's analysis of the density", "program": "our DFT code", "known_error": "In our tests on over 100 crystals, our DFT code's and VASP's mean charges of an element differed by 0.01 e in the median, and by about 0.3 e at most, in perchlorates, where our DFT code's match a calculation with all the electrons."}, "notes": ["Sites are numbered by element in the order of the structure's list, and are given only where an element's atoms differ by 0.05 e or more.", "A Bader charge is not an oxidation state: in a salt it's usually smaller, and in an alloy it also counts how the atoms share the space.", "Our own script averages the atoms' charges, and gives any maximum of the density on a bond between two like atoms of a non-metal or metalloid to those atoms.", "Electrons between the atoms, as in an electride, count as an atom's unless the density has a maximum there."], "caution": "The crystal's structure or ground state is in some doubt; see the notes after the results.", "structure": {"cell": {"a": 10.201, "c": 6.556}, "sites": [["Ca", "2b", "1/3", "2/3", 0], ["Ca", "6c", 0.1256, 0.8744, 0.224], ["Ca", "6c", 0.4594, 0.5406, 0.5306], ["Pd", "6c", 0.1881, 0.8119, 0.7976]], "relaxed_in": "r²SCAN", "starting_structure": "a calculated one from the Open Quantum Materials Database"}, "values": {"mean_charges_e": {"Ca": 1.1, "Pd": -2.55}, "charges_of_unlike_sites_e": {"Ca1": 1.18, "Ca2": 1.2, "Ca3": 0.98}, "mean_basin_volumes_Å3": {"Ca": 20.2, "Pd": 50.7}, "electrons_outside_the_atoms_per_formula_unit": 0.1}, "ground_state": {"method": "r²SCAN", "program": "our DFT code", "energy_above_hull_meV_per_atom": 19, "magnetic_order": "none"}, "notes_on_the_results": {"notes": ["The density has maxima away from the nuclei, whose 0.10 electrons per formula unit belong to no atom.", "The remaining notes are on the crystal's structure and ground state.", "The crystal lies 19 meV per atom above another structure of this formula, one built by analogy with a form of Sr₇Pt₃, in space group Pnma."]}, "run_times": {"this_property": ["Our DFT code, r²SCAN single point with Bader charges (20 atoms, 200 k-points): 37 s on 16 vCPUs (Intel Xeon)."]}}